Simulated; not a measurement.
{"formula": "SrSi6", "space_group": "Cmcm", "property": "shifts of the vibrations at Γ with pressure", "method": {"name": "harmonic modes at Γ, from force constants by perturbation theory in r²SCAN, in cells with 2% less and more volume, with the shape and atoms relaxed", "program": "The DFT code, with our own scripts for the modes and their slopes", "known_error": "In our only test on a metal, Sb, the slope was nearly twice the measured one, while in 14 insulators without moments, half of 62 measured slopes, all under 10 cm⁻¹ per GPa, were met within 0.4."}, "notes": ["A Grüneisen parameter is −d ln ν/d ln V, and a slope is that times the frequency over the bulk modulus, both at zero pressure and 0 K.", "In our tests, two codes' Grüneisen parameters differed by up to 0.15 for lines above 170 cm⁻¹, and mostly by up to 0.4 for those from 90 to 150, and none under 90 was compared. For a line near 90 cm⁻¹ that pressure softens fast, they were −5.9 and −4.4.", "In our tests on 20 non-magnetic metals in r²SCAN, 1.5 times the k-points along each axis changed the highest line's Grüneisen parameter by 3% or less in 18, and by 10 and 14% in the other two.", "The k-points can move a metal's low modes far: in our tests a denser mesh raised one by half in one metal, and made a large imaginary one real in another."], "caution": "Some of these results are doubtful; see the notes after them.", "structure": {"cell": {"a": 4.471, "b": 10.272, "c": 11.758}, "sites": [["Sr", "4c", 0, 0.227, 0.25], ["Si", "8f", 0, 0.0581, 0.6479], ["Si", "8f", 0, 0.2533, 0.5383], ["Si", "8f", 0, 0.4774, 0.5998]], "relaxed_in": "r²SCAN", "starting_structure": "a calculated one from the Materials Project"}, "values": {"highest_mode_slope_cm-1_per_GPa": 7.7, "highest_mode_gruneisen_parameter": 1.41, "least_gruneisen_parameter_of_modes_from_50_cm-1": -0.04, "modes": [{"frequency_cm-1": 74, "symmetry": "B1g", "allowed_in": "Raman", "gruneisen_parameter": 2.0, "slope_cm-1_per_GPa": 1.9, "kinetic_energy_and_motion": "Sr 95%"}, {"frequency_cm-1": 86, "symmetry": "Ag", "allowed_in": "Raman", "gruneisen_parameter": 1.4, "slope_cm-1_per_GPa": 1.5, "kinetic_energy_and_motion": "Sr 83%, Si 17%"}, {"frequency_cm-1": 90, "symmetry": "B1u", "allowed_in": "infrared", "gruneisen_parameter": 1.4, "slope_cm-1_per_GPa": 1.5, "kinetic_energy_and_motion": "Si 93%"}, {"frequency_cm-1": 98, "symmetry": "B3u", "allowed_in": "infrared", "gruneisen_parameter": 2.0, "slope_cm-1_per_GPa": 2.4, "kinetic_energy_and_motion": "Sr 65%, Si 35%"}, {"frequency_cm-1": 111, "symmetry": "B3g", "allowed_in": "Raman", "gruneisen_parameter": 2.6, "slope_cm-1_per_GPa": 3.7, "kinetic_energy_and_motion": "Sr 98%"}, {"frequency_cm-1": 117, "symmetry": "Au", "allowed_in": "neither Raman nor infrared", "gruneisen_parameter": 1.1, "slope_cm-1_per_GPa": 1.6, "kinetic_energy_and_motion": "Si 100%"}, {"frequency_cm-1": 121, "symmetry": "B2u", "allowed_in": "infrared", "gruneisen_parameter": 0.3, "slope_cm-1_per_GPa": 0.5, "kinetic_energy_and_motion": "Si 67%, Sr 33%"}, {"frequency_cm-1": 125, "symmetry": "B1u", "allowed_in": "infrared", "gruneisen_parameter": 2.1, "slope_cm-1_per_GPa": 3.2, "kinetic_energy_and_motion": "Sr 53%, Si 47%"}, {"frequency_cm-1": 144, "symmetry": "B2u", "allowed_in": "infrared", "gruneisen_parameter": 0.5, "slope_cm-1_per_GPa": 0.9, "kinetic_energy_and_motion": "Si 72%, Sr 28%"}, {"frequency_cm-1": 146, "symmetry": "B1g", "allowed_in": "Raman", "gruneisen_parameter": 0.9, "slope_cm-1_per_GPa": 1.6, "kinetic_energy_and_motion": "Si 95%"}, {"frequency_cm-1": 168, "symmetry": "B3u", "allowed_in": "infrared", "gruneisen_parameter": 0.2, "slope_cm-1_per_GPa": 0.3, "kinetic_energy_and_motion": "Si 99%"}, {"frequency_cm-1": 171, "symmetry": "B2g", "allowed_in": "Raman", "gruneisen_parameter": 0.38, "slope_cm-1_per_GPa": 0.8, "kinetic_energy_and_motion": "Si 100%"}, {"frequency_cm-1": 171, "symmetry": "B3g", "allowed_in": "Raman", "gruneisen_parameter": 0.38, "slope_cm-1_per_GPa": 0.8, "kinetic_energy_and_motion": "Si 100%"}, {"frequency_cm-1": 177, "symmetry": "Ag", "allowed_in": "Raman", "gruneisen_parameter": 0.66, "slope_cm-1_per_GPa": 1.5, "kinetic_energy_and_motion": "Si 86%"}, {"frequency_cm-1": 178, "symmetry": "Au", "allowed_in": "neither Raman nor infrared", "gruneisen_parameter": 0.09, "slope_cm-1_per_GPa": 0.2, "kinetic_energy_and_motion": "Si 100%"}, {"frequency_cm-1": 193, "symmetry": "B1u", "allowed_in": "infrared", "gruneisen_parameter": -0.04, "slope_cm-1_per_GPa": -0.1, "kinetic_energy_and_motion": "Si 96%"}, {"frequency_cm-1": 195, "symmetry": "B3g", "allowed_in": "Raman", "gruneisen_parameter": 0.31, "slope_cm-1_per_GPa": 0.8, "kinetic_energy_and_motion": "Si 99%"}, {"frequency_cm-1": 198, "symmetry": "B2u", "allowed_in": "infrared", "gruneisen_parameter": 1.02, "slope_cm-1_per_GPa": 2.5, "kinetic_energy_and_motion": "Si 96%"}, {"frequency_cm-1": 256, "symmetry": "B1u", "allowed_in": "infrared", "gruneisen_parameter": 0.7, "slope_cm-1_per_GPa": 2.2, "kinetic_energy_and_motion": "Si 97%"}, {"frequency_cm-1": 276, "symmetry": "Ag", "allowed_in": "Raman", "gruneisen_parameter": 0.95, "slope_cm-1_per_GPa": 3.2, "kinetic_energy_and_motion": "Si 98%"}, {"frequency_cm-1": 298, "symmetry": "B3g", "allowed_in": "Raman", "gruneisen_parameter": 0.81, "slope_cm-1_per_GPa": 3.0, "kinetic_energy_and_motion": "Si 100%"}, {"frequency_cm-1": 337, "symmetry": "B2u", "allowed_in": "infrared", "gruneisen_parameter": 1.52, "slope_cm-1_per_GPa": 6.4, "kinetic_energy_and_motion": "Si 99%; stretches Si–Si"}, {"frequency_cm-1": 341, "symmetry": "Ag", "allowed_in": "Raman", "gruneisen_parameter": 0.59, "slope_cm-1_per_GPa": 2.5, "kinetic_energy_and_motion": "Si 100%; stretches Si–Si"}, {"frequency_cm-1": 355, "symmetry": "Ag", "allowed_in": "Raman", "gruneisen_parameter": 0.71, "slope_cm-1_per_GPa": 3.1, "kinetic_energy_and_motion": "Si 100%; stretches Si–Si"}, {"frequency_cm-1": 355, "symmetry": "B3u", "allowed_in": "infrared", "gruneisen_parameter": 2.47, "slope_cm-1_per_GPa": 11.0, "kinetic_energy_and_motion": "Si 100%; stretches Si–Si"}, {"frequency_cm-1": 363, "symmetry": "B1u", "allowed_in": "infrared", "gruneisen_parameter": 1.27, "slope_cm-1_per_GPa": 5.7, "kinetic_energy_and_motion": "Si 100%; stretches Si–Si"}, {"frequency_cm-1": 365, "symmetry": "B1g", "allowed_in": "Raman", "gruneisen_parameter": 2.21, "slope_cm-1_per_GPa": 10.1, "kinetic_energy_and_motion": "Si 100%; stretches Si–Si"}, {"frequency_cm-1": 368, "symmetry": "Au", "allowed_in": "neither Raman nor infrared", "gruneisen_parameter": 2.25, "slope_cm-1_per_GPa": 10.3, "kinetic_energy_and_motion": "Si 100%; stretches Si–Si"}, {"frequency_cm-1": 368, "symmetry": "B2u", "allowed_in": "infrared", "gruneisen_parameter": 1.36, "slope_cm-1_per_GPa": 6.2, "kinetic_energy_and_motion": "Si 100%; stretches Si–Si"}, {"frequency_cm-1": 374, "symmetry": "B3g", "allowed_in": "Raman", "gruneisen_parameter": 0.41, "slope_cm-1_per_GPa": 1.9, "kinetic_energy_and_motion": "Si 100%; stretches Si–Si"}, {"frequency_cm-1": 388, "symmetry": "B3g", "allowed_in": "Raman", "gruneisen_parameter": 1.05, "slope_cm-1_per_GPa": 5.1, "kinetic_energy_and_motion": "Si 100%; stretches Si–Si"}, {"frequency_cm-1": 391, "symmetry": "B2g", "allowed_in": "Raman", "gruneisen_parameter": 1.94, "slope_cm-1_per_GPa": 9.4, "kinetic_energy_and_motion": "Si 100%; stretches Si–Si"}, {"frequency_cm-1": 392, "symmetry": "B1g", "allowed_in": "Raman", "gruneisen_parameter": 1.96, "slope_cm-1_per_GPa": 9.6, "kinetic_energy_and_motion": "Si 100%; stretches Si–Si"}, {"frequency_cm-1": 397, "symmetry": "B2g", "allowed_in": "Raman", "gruneisen_parameter": 1.88, "slope_cm-1_per_GPa": 9.3, "kinetic_energy_and_motion": "Si 100%; stretches Si–Si"}, {"frequency_cm-1": 403, "symmetry": "Ag", "allowed_in": "Raman", "gruneisen_parameter": 0.94, "slope_cm-1_per_GPa": 4.7, "kinetic_energy_and_motion": "Si 100%; stretches Si–Si"}, {"frequency_cm-1": 413, "symmetry": "B1u", "allowed_in": "infrared", "gruneisen_parameter": 1.47, "slope_cm-1_per_GPa": 7.6, "kinetic_energy_and_motion": "Si 100%; stretches Si–Si"}, {"frequency_cm-1": 427, "symmetry": "B3g", "allowed_in": "Raman", "gruneisen_parameter": 1.11, "slope_cm-1_per_GPa": 5.9, "kinetic_energy_and_motion": "Si 100%; stretches Si–Si"}, {"frequency_cm-1": 431, "symmetry": "B2u", "allowed_in": "infrared", "gruneisen_parameter": 1.52, "slope_cm-1_per_GPa": 8.2, "kinetic_energy_and_motion": "Si 100%; stretches Si–Si"}, {"frequency_cm-1": 435, "symmetry": "Ag", "allowed_in": "Raman", "gruneisen_parameter": 1.41, "slope_cm-1_per_GPa": 7.7, "kinetic_energy_and_motion": "Si 100%; stretches Si–Si"}], "bulk_modulus_GPa": 80, "percent_change_of_axes_for_1_percent_of_volume": {"a": 0.27, "b": 0.28, "c": 0.45}}, "ground_state": {"method": "r²SCAN", "program": "dft", "energy_above_hull_meV_per_atom": 105, "magnetic_order": "none"}, "notes_on_the_results": {"notes": ["If it's really a metal, free electrons largely hide the infrared lines.", "A separate calculation of its harmonic spectrum, by frozen waves, found no imaginary mode at its own wavevectors."]}, "run_times": {"this_property": ["r²SCAN relaxation in a fixed cell, 8 runs (14 atoms, 384 k-points): from 13 s (1 step) to 25 s (4 steps) on 16 vCPUs (AMD EPYC), summing to 2.5 min.", "r²SCAN DFPT Γ-point phonons with their ground state, 3 runs (14 atoms, 384 k-points): 8.6 to 9.6 min each on 16 vCPUs (AMD EPYC), summing to 28 min.", "Together these used 8.0 vCPU-hours."]}}